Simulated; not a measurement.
{"formula": "BiCuOSe", "space_group": "P4/nmm", "property": "the elastic constants, and the bulk, shear and Young's moduli", "method": {"name": "small strains, starting from the crystal as relaxed in r²SCAN+rVV10", "program": "our DFT code", "run_in": "r²SCAN+rVV10", "as_run": ["Our DFT code strained the relaxed crystal, in r²SCAN+rVV10."], "in_general": "The cell is strained slightly along each independent direction, its atoms are relaxed, and the elastic constants are read from the stresses, in the ground state's own method and magnetic order. The moduli are Hill's means for a dense polycrystal at 0 K. They say how a perfect crystal gives at first, and nothing of when it yields or breaks. Our DFT code, VASP or ABINIT gives the forces and stresses, and our own scripts fit the constants to them. Outside our DFT code they also relax the atoms, and they correct VASP's stress for its cutoff."}, "notes": ["Our DFT code strained the relaxed crystal, in r²SCAN+rVV10."], "values": {"bulk_modulus_in_GPa": 91, "shear_modulus_in_GPa": 37, "Young's_modulus_in_GPa": 97}, "structure": {"origin_choice": 2, "cell": {"a": 3.902, "c": 8.955}, "sites": [["Bi", "2c", 0.25, 0.25, 0.36], ["Cu", "2a", 0.75, 0.25, 0], ["O", "2b", 0.75, 0.25, 0.5], ["Se", "2c", 0.25, 0.25, 0.8266]], "relaxed_in": "r²SCAN+rVV10", "starting_structure": "a calculated one from the Materials Project"}, "notes_on_the_results": {"notes": ["Elastic constants in GPa (atoms relaxed under strains of about 1%, x along a and y in the plane of a and b): C₁₁ = 162, C₁₂ = 69.8, C₁₃ = 66.4, C₃₃ = 110, C₄₄ = 31.8, C₆₆ = 47.0.", "A polycrystal, by Hill's mean: bulk modulus 91.4 GPa, shear modulus 36.7 GPa, Young's modulus 97.1 GPa, Poisson's ratio 0.32."]}, "run_times": {"this_calculation": ["Our DFT code, r²SCAN+rVV10 relaxation in a fixed cell for the elastic constants, 5 runs (8 atoms, 384 k-points): from 6 s (1 step) to 21 s (5 steps) on 16 vCPUs, summing to 77 s."]}}